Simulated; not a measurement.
{"formula": "Mo2Cr21C6", "space_group": "Fm-3m", "property": "magnetic ground state among collinear orders", "method": {"name": "r²SCAN", "program": "dft", "known_error": "On metals of V to Ni other than oxides and halides in our tests, it told rightly whether a magnet has a net moment or is an antiferromagnet in 82 of 96, made strong magnets' net moments 14% too large on average, and gave moments to 13 of 22 that have no magnetic order. Its competing phases and elements may have used any of our builds. Put on one zero, their energies agreed within 0.13 meV per atom in nine of ten, but about one magnetic run in fifty ended in another state."}, "notes": ["The moments are spins alone, and a site's is that within a sphere whose radius is about 0.4 of its atom's shortest bond.", "A label such as Cr1 counts that element's sites, in the structure's order.", "Moments that are too large can reverse the polarisation's sign, as they do in iron.", "r²SCAN puts the magnetic metals Cr, Fe and Co too low in energy beside many of their compounds, so one that has been made can seem unstable, most of all where that element is among its competing phases.", "In our tests r²SCAN made most magnetic metals' net moments too large, a few by over half. A weak moment can be several times too large, and even a large one may not be real."], "caution": "Some of these results are doubtful; see the notes after them.", "structure": {"cell": {"a": 10.709}, "sites": [["Mo", "8c", 0.25, 0.25, 0.25], ["Cr", "4a", 0, 0, 0], ["Cr", "32f", 0.384, 0.384, 0.384], ["Cr", "48h", 0, 0.1703, 0.1703], ["C", "24e", 0.2732, 0, 0]], "relaxed_in": "r²SCAN", "starting_structure": "a calculated one from the Materials Project"}, "values": {"magnetic_order": "ferrimagnetic", "kind_of_order_is_decided_in_this_method": false, "net_moment_μB_per_formula_unit": 1.24, "magnetisation_T": 0.047, "site_moments_μB": {"Mo": [0.58, -0.64], "Cr1": 2.29, "Cr2": {"from": -1.45, "to": 1.39}, "Cr3": {"from": -1.51, "to": 1.51}, "C": 0.02}, "spin_polarisation_at_fermi_level_percent": -1, "list_of_orders": [{"order": "spins opposed in all of the Cr3–Cr3 pairs at 2.41 Å, half of the Cr1–Cr3 pairs at 2.54 Å and all of the Cr3–Cr3 pairs at 2.54 Å (0.2 to 1.7 μB on only 81% of the Cr)", "energy_meV_per_magnetic_atom": -3.2}, {"order": "spins opposed in all of the Cr3–Cr3 pairs at 2.41 Å, 2/3 of the Cr1–Cr3 pairs at 2.54 Å and 5/7 of the Cr3–Cr3 pairs at 2.54 Å (0.2 to 1.8 μB on only 6/7 of the Cr)", "energy_meV_per_magnetic_atom": -3.2}, {"order": "spins opposed in all of the Cr3–Cr3 pairs at 2.41 Å, 3/5 of the Cr1–Cr3 pairs at 2.54 Å and 3/4 of the Cr3–Cr3 pairs at 2.54 Å (0.2 to 1.8 μB on only 90% of the Cr)", "energy_meV_per_magnetic_atom": -3.2}, {"order": "parallel spins on Cr1 (1.7 μB on only 5% of the Cr)", "energy_meV_per_magnetic_atom": 0}]}, "ground_state": {"method": "r²SCAN", "program": "dft", "energy_above_hull_meV_per_atom": 111}, "notes_on_the_results": {"notes": ["By their coarse meshes of k-points, the list's energies can be several meV off.", "The polarisation is averaged over about 0.1 eV, and is negative since it favours the minority spin.", "The magnetic order is undecided, since the lowest states are too close to rank with confidence. One of them has a net moment of 0.6 μB per formula unit, and the values are for another. Spins are opposed in all of the Cr3–Cr3 pairs at 2.41 Å and in all of the Cr2–Cr2 pairs at 2.49 Å.", "This is the lowest state found from 87 collinear starts. The list's distances and energies, per Cr, are from rougher runs with fewer k-points, on the structure relaxed from parallel spins. The order that ends lowest has all of Cr3–Cr3 at 2.41 Å, half of Cr1–Cr3 at 2.54 Å and 2/3 of Cr3–Cr3 at 2.54 Å opposed. With the two compared states relaxed and with the full k-points, this state lies 10.0 meV per Cr below the state whose large Cr spins are parallel. The list leaves out further states, from −3.2 up.", "In its magnetic order, a distortion strains the crystal by up to 0.2% and shifts atoms by up to 0.05 Å, which is averaged out in the structure that is given."]}}